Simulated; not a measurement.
{"series": "Ions by the loss of Ph from MPhCl2, in the gas", "what_changes": "the central atom, M", "about": "These values are gathered from the members' own records, and the series may have further members that aren't given here. A pair of members is compared in the methods that have both. The methods disagree on it if two put it in opposite orders, each by more than any stated margin, and it's otherwise too close to tell if one is within that margin. Signs are counted likewise. A percentage is null where the mean size is within the margin. Agreement between methods doesn't show that they're right.", "quantities": [{"quantity": "the threshold at 0 K of dissociative attachment, with the electron on what is lost, in eV", "methods_and_checks": ["A threshold is the least energy that an electron has to bring for the parts at rest, with no barrier or resonance calculated, and a negative one means that the step gives out energy. Single points in PySCF, in a triple-zeta basis with diffuse functions (quadruple zeta for CCSD(T)), on ωB97X-D3(BJ) structures, with a shared spin–orbit shift and, unless the value is vertical, zero-point energy. A member may never have been made. Each ion has the lowest form that any start reached. Other isomers weren't searched for, and may lie lower. Thresholds of attachment aren't checked against measurements."], "members": [{"member": "e⁻ + ScPhCl2 → ScCl2 + Ph⁻", "note": "ScPhCl2 has 1 further Sc–C contact at a bonding distance (2.47 Å) and 1 further Sc–H contact at a bonding distance (2.22 Å). ωB97M-V is 0.47 eV from CCSD(T) for this value, so the main value is unsure.", "ωB97M-V": 2.3, "PBE0-D3(BJ)": 2.53, "r²SCAN-D4": 2.53, "B2GP-PLYP-D3(BJ)": 2.63, "CCSD(T)": 2.78}, {"member": "e⁻ + YPhCl2 → YCl2 + Ph⁻", "note": "YPhCl2 has 1 further Y–C contact at a bonding distance (2.65 Å) and 1 further Y–H contact at a bonding distance (2.36 Å).", "ωB97M-V": 2.38, "PBE0-D3(BJ)": 2.41, "r²SCAN-D4": 2.4, "B2GP-PLYP-D3(BJ)": 2.4, "CCSD(T)": 2.4}, {"member": "e⁻ + LaPhCl2 → LaCl2 + Ph⁻", "note": "LaPhCl2 has 1 further La–C contact at a bonding distance (2.85 Å) and 1 further La–H contact at a bonding distance (2.55 Å).", "ωB97M-V": 2.36, "PBE0-D3(BJ)": 2.35, "r²SCAN-D4": 2.28, "B2GP-PLYP-D3(BJ)": 2.36, "CCSD(T)": 2.33}, {"member": "e⁻ + BPhCl2 → BCl2 + Ph⁻", "ωB97M-V": 4.06, "PBE0-D3(BJ)": 4.05, "r²SCAN-D4": 3.87, "B2GP-PLYP-D3(BJ)": 4.07, "CCSD(T)": 4.01}, {"member": "e⁻ + AlPhCl2 → AlCl2 + Ph⁻", "ωB97M-V": 2.99, "PBE0-D3(BJ)": 2.95, "r²SCAN-D4": 2.86, "B2GP-PLYP-D3(BJ)": 3.01, "CCSD(T)": 2.97}, {"member": "e⁻ + GaPhCl2 → GaCl2 + Ph⁻", "ωB97M-V": 2.55, "PBE0-D3(BJ)": 2.63, "r²SCAN-D4": 2.55, "B2GP-PLYP-D3(BJ)": 2.71, "CCSD(T)": 2.67}, {"member": "e⁻ + InPhCl2 → InCl2 + Ph⁻", "ωB97M-V": 2.01, "PBE0-D3(BJ)": 2.06, "r²SCAN-D4": 1.95, "B2GP-PLYP-D3(BJ)": 2.12, "CCSD(T)": 2.07}, {"member": "e⁻ + SiPhCl2 → SiCl2 + Ph⁻", "ωB97M-V": 1.21, "PBE0-D3(BJ)": 1.67, "r²SCAN-D4": 1.69, "B2GP-PLYP-D3(BJ)": 1.52, "CCSD(T)": 1.36}, {"member": "e⁻ + PPhCl2 → PCl2 + Ph⁻", "ωB97M-V": 2.33, "PBE0-D3(BJ)": 2.38, "r²SCAN-D4": 2.25, "B2GP-PLYP-D3(BJ)": 2.39, "CCSD(T)": 2.34}, {"member": "e⁻ + AsPhCl2 → AsCl2 + Ph⁻", "ωB97M-V": 1.97, "PBE0-D3(BJ)": 2.1, "r²SCAN-D4": 2.0, "B2GP-PLYP-D3(BJ)": 2.11, "CCSD(T)": 2.03}, {"member": "e⁻ + SbPhCl2 → SbCl2 + Ph⁻", "ωB97M-V": 1.8, "PBE0-D3(BJ)": 1.93, "r²SCAN-D4": 1.82, "B2GP-PLYP-D3(BJ)": 1.94, "CCSD(T)": 1.85}], "agreement": {"margin": 0.05, "all methods": {"on_each_member's_sign": {"agree": 11, "disagree": 0}, "on_each_pair's_order": {"agree": 47, "disagree": 3, "too_close_to_tell": 5}}, "PBE0-D3(BJ) against ωB97M-V": {"on_each_member's_sign": {"agree": 11, "disagree": 0}, "on_each_pair's_order": {"agree": 48, "disagree": 2, "too_close_to_tell": 5}, "mean_difference": 0.1, "mean_absolute_difference_as_percent_of_the_mean_size": 4.7, "mean_absolute_difference_in_changes_between_members_as_percent_of_their_mean_size": 19.1}, "r²SCAN-D4 against ωB97M-V": {"on_each_member's_sign": {"agree": 11, "disagree": 0}, "on_each_pair's_order": {"agree": 47, "disagree": 2, "too_close_to_tell": 6}, "mean_difference": 0.0218, "mean_absolute_difference_as_percent_of_the_mean_size": 5.1, "mean_absolute_difference_in_changes_between_members_as_percent_of_their_mean_size": 25.1}, "B2GP-PLYP-D3(BJ) against ωB97M-V": {"on_each_member's_sign": {"agree": 11, "disagree": 0}, "on_each_pair's_order": {"agree": 48, "disagree": 2, "too_close_to_tell": 5}, "mean_difference": 0.118, "mean_absolute_difference_as_percent_of_the_mean_size": 5.0, "mean_absolute_difference_in_changes_between_members_as_percent_of_their_mean_size": 16.7}, "CCSD(T) against ωB97M-V": {"on_each_member's_sign": {"agree": 11, "disagree": 0}, "on_each_pair's_order": {"agree": 47, "disagree": 3, "too_close_to_tell": 5}, "mean_difference": 0.0773, "mean_absolute_difference_as_percent_of_the_mean_size": 4.0, "mean_absolute_difference_in_changes_between_members_as_percent_of_their_mean_size": 18.2}}}, {"quantity": "the threshold at 0 K of dissociative ionisation, in eV", "methods_and_checks": ["A threshold is the least energy that an electron has to bring for the parts at rest, with no barrier or resonance calculated, and a negative one means that the step gives out energy. Single points in PySCF, in a triple-zeta basis with diffuse functions (quadruple zeta for CCSD(T)), on ωB97X-D3(BJ) structures, with a shared spin–orbit shift and, unless the value is vertical, zero-point energy. A member may never have been made. Each ion has the lowest form that any start reached. Other isomers weren't searched for, and may lie lower. The check that follows covers only the members that are marked as within it. On 16 measured thresholds of dissociative ionisation (of halomethanes, three hydrides and three carbonyls), ωB97M-V is off by a mean of 0.25 eV (2.1%), which passes the limit of 3% that was set beforehand, as do its trends."], "members": [{"member": "e⁻ + ScPhCl2 → ScCl2⁺ + Ph + 2 e⁻", "note": "ScPhCl2 has 1 further Sc–C contact at a bonding distance (2.47 Å) and 1 further Sc–H contact at a bonding distance (2.22 Å).", "ωB97M-V": 10.6, "PBE0-D3(BJ)": 10.46, "r²SCAN-D4": 10.32, "B2GP-PLYP-D3(BJ)": 10.71, "CCSD(T)": 10.81}, {"member": "e⁻ + YPhCl2 → YCl2⁺ + Ph + 2 e⁻", "note": "YPhCl2 has 1 further Y–C contact at a bonding distance (2.65 Å) and 1 further Y–H contact at a bonding distance (2.36 Å).", "ωB97M-V": 10.07, "PBE0-D3(BJ)": 9.9, "r²SCAN-D4": 9.78, "B2GP-PLYP-D3(BJ)": 10.09, "CCSD(T)": 10.16}, {"member": "e⁻ + LaPhCl2 → LaCl2⁺ + Ph + 2 e⁻", "note": "LaPhCl2 has 1 further La–C contact at a bonding distance (2.85 Å) and 1 further La–H contact at a bonding distance (2.55 Å).", "ωB97M-V": 9.34, "PBE0-D3(BJ)": 9.2, "r²SCAN-D4": 9.07, "B2GP-PLYP-D3(BJ)": 9.38, "CCSD(T)": 9.39}, {"member": "e⁻ + BPhCl2 → BCl2⁺ + Ph + 2 e⁻", "ωB97M-V": 12.39, "PBE0-D3(BJ)": 12.41, "r²SCAN-D4": 12.21, "B2GP-PLYP-D3(BJ)": 12.43, "CCSD(T)": 12.47}, {"member": "e⁻ + AlPhCl2 → AlCl2⁺ + Ph + 2 e⁻", "ωB97M-V": 11.85, "PBE0-D3(BJ)": 11.8, "r²SCAN-D4": 11.67, "B2GP-PLYP-D3(BJ)": 11.89, "CCSD(T)": 11.91}, {"member": "e⁻ + GaPhCl2 → GaCl2⁺ + Ph + 2 e⁻", "ωB97M-V": 11.8, "PBE0-D3(BJ)": 11.73, "r²SCAN-D4": 11.68, "B2GP-PLYP-D3(BJ)": 11.88, "CCSD(T)": 11.91}, {"member": "e⁻ + InPhCl2 → InCl2⁺ + Ph + 2 e⁻", "ωB97M-V": 11.23, "PBE0-D3(BJ)": 11.11, "r²SCAN-D4": 11.04, "B2GP-PLYP-D3(BJ)": 11.31, "CCSD(T)": 11.31}, {"member": "e⁻ + SiPhCl2 → SiCl2⁺ + Ph + 2 e⁻", "ωB97M-V": 11.96, "PBE0-D3(BJ)": 12.04, "r²SCAN-D4": 11.88, "B2GP-PLYP-D3(BJ)": 12.08, "CCSD(T)": 12.11}, {"member": "e⁻ + PPhCl2 → PCl2⁺ + Ph + 2 e⁻", "ωB97M-V": 11.95, "PBE0-D3(BJ)": 12.0, "r²SCAN-D4": 11.79, "B2GP-PLYP-D3(BJ)": 12.05, "CCSD(T)": 12.05}, {"member": "e⁻ + AsPhCl2 → AsCl2⁺ + Ph + 2 e⁻", "ωB97M-V": 11.7, "PBE0-D3(BJ)": 11.69, "r²SCAN-D4": 11.51, "B2GP-PLYP-D3(BJ)": 11.78, "CCSD(T)": 11.76}, {"member": "e⁻ + SbPhCl2 → SbCl2⁺ + Ph + 2 e⁻", "ωB97M-V": 11.25, "PBE0-D3(BJ)": 11.18, "r²SCAN-D4": 11.01, "B2GP-PLYP-D3(BJ)": 11.29, "CCSD(T)": 11.25}], "agreement": {"margin": 0.05, "all methods": {"on_each_member's_sign": {"agree": 11, "disagree": 0}, "on_each_pair's_order": {"agree": 51, "disagree": 1, "too_close_to_tell": 3}}, "PBE0-D3(BJ) against ωB97M-V": {"on_each_member's_sign": {"agree": 11, "disagree": 0}, "on_each_pair's_order": {"agree": 51, "disagree": 0, "too_close_to_tell": 4}, "mean_difference": -0.0564, "mean_absolute_difference_as_percent_of_the_mean_size": 0.7, "mean_absolute_difference_in_changes_between_members_as_percent_of_their_mean_size": 9.5}, "r²SCAN-D4 against ωB97M-V": {"on_each_member's_sign": {"agree": 11, "disagree": 0}, "on_each_pair's_order": {"agree": 52, "disagree": 0, "too_close_to_tell": 3}, "mean_difference": -0.198, "mean_absolute_difference_as_percent_of_the_mean_size": 1.8, "mean_absolute_difference_in_changes_between_members_as_percent_of_their_mean_size": 7.5}, "B2GP-PLYP-D3(BJ) against ωB97M-V": {"on_each_member's_sign": {"agree": 11, "disagree": 0}, "on_each_pair's_order": {"agree": 52, "disagree": 0, "too_close_to_tell": 3}, "mean_difference": 0.0682, "mean_absolute_difference_as_percent_of_the_mean_size": 0.6, "mean_absolute_difference_in_changes_between_members_as_percent_of_their_mean_size": 3.8}, "CCSD(T) against ωB97M-V": {"on_each_member's_sign": {"agree": 11, "disagree": 0}, "on_each_pair's_order": {"agree": 52, "disagree": 0, "too_close_to_tell": 3}, "mean_difference": 0.09, "mean_absolute_difference_as_percent_of_the_mean_size": 0.8, "mean_absolute_difference_in_changes_between_members_as_percent_of_their_mean_size": 5.9}}}, {"quantity": "the threshold at 0 K of dissociative attachment, with the electron on what remains, in eV", "methods_and_checks": ["A threshold is the least energy that an electron has to bring for the parts at rest, with no barrier or resonance calculated, and a negative one means that the step gives out energy. Single points in PySCF, in a triple-zeta basis with diffuse functions (quadruple zeta for CCSD(T)), on ωB97X-D3(BJ) structures, with a shared spin–orbit shift and, unless the value is vertical, zero-point energy. A member may never have been made. Each ion has the lowest form that any start reached. Other isomers weren't searched for, and may lie lower. Thresholds of attachment aren't checked against measurements."], "members": [{"member": "e⁻ + ScPhCl2 → ScCl2⁻ + Ph", "note": "ScPhCl2 has 1 further Sc–C contact at a bonding distance (2.47 Å) and 1 further Sc–H contact at a bonding distance (2.22 Å). In the reference determinant of CCSD(T), ScCl2⁻ is a mixture of spins (⟨S²⟩ is 0.34, against 0.00 for a pure singlet), which makes CCSD(T) less sure.", "ωB97M-V": 1.86, "PBE0-D3(BJ)": 1.95, "r²SCAN-D4": 1.94, "B2GP-PLYP-D3(BJ)": 2.07, "CCSD(T)": 2.13}, {"member": "e⁻ + YPhCl2 → YCl2⁻ + Ph", "note": "YPhCl2 has 1 further Y–C contact at a bonding distance (2.65 Å) and 1 further Y–H contact at a bonding distance (2.36 Å).", "ωB97M-V": 1.91, "PBE0-D3(BJ)": 1.96, "r²SCAN-D4": 2.07, "B2GP-PLYP-D3(BJ)": 1.94, "CCSD(T)": 1.88}, {"member": "e⁻ + LaPhCl2 → LaCl2⁻ + Ph", "note": "LaPhCl2 has 1 further La–C contact at a bonding distance (2.85 Å) and 1 further La–H contact at a bonding distance (2.55 Å).", "ωB97M-V": 2.2, "PBE0-D3(BJ)": 2.14, "r²SCAN-D4": 1.94, "B2GP-PLYP-D3(BJ)": 2.16, "CCSD(T)": 1.99}, {"member": "e⁻ + BPhCl2 → BCl2⁻ + Ph", "ωB97M-V": 3.76, "PBE0-D3(BJ)": 3.8, "r²SCAN-D4": 3.64, "B2GP-PLYP-D3(BJ)": 3.91, "CCSD(T)": 3.69}, {"member": "e⁻ + AlPhCl2 → AlCl2⁻ + Ph", "ωB97M-V": 1.69, "PBE0-D3(BJ)": 1.64, "r²SCAN-D4": 1.63, "B2GP-PLYP-D3(BJ)": 1.83, "CCSD(T)": 1.74}, {"member": "e⁻ + GaPhCl2 → GaCl2⁻ + Ph", "ωB97M-V": 0.56, "PBE0-D3(BJ)": 0.57, "r²SCAN-D4": 0.46, "B2GP-PLYP-D3(BJ)": 0.74, "CCSD(T)": 0.69}, {"member": "e⁻ + InPhCl2 → InCl2⁻ + Ph", "ωB97M-V": -0.17, "PBE0-D3(BJ)": -0.24, "r²SCAN-D4": -0.4, "B2GP-PLYP-D3(BJ)": -0.16, "CCSD(T)": -0.17}, {"member": "e⁻ + SiPhCl2 → SiCl2⁻ + Ph", "ωB97M-V": 1.26, "PBE0-D3(BJ)": 1.28, "r²SCAN-D4": 1.2, "B2GP-PLYP-D3(BJ)": 1.41, "CCSD(T)": 1.32}, {"member": "e⁻ + PPhCl2 → PCl2⁻ + Ph", "ωB97M-V": 1.83, "PBE0-D3(BJ)": 1.82, "r²SCAN-D4": 1.69, "B2GP-PLYP-D3(BJ)": 1.92, "CCSD(T)": 1.83}, {"member": "e⁻ + AsPhCl2 → AsCl2⁻ + Ph", "note": "The methods disagree on the spin of AsCl2⁻: the triplet is lower in r²SCAN-D4, by up to 0.04 eV. The relaxed AsCl2⁻ is taken as the singlet in every method.", "ωB97M-V": 1.33, "PBE0-D3(BJ)": 1.36, "r²SCAN-D4": 1.24, "B2GP-PLYP-D3(BJ)": 1.47, "CCSD(T)": 1.36}, {"member": "e⁻ + SbPhCl2 → SbCl2⁻ + Ph", "note": "The methods disagree on the spin of SbCl2⁻: the triplet is lower in PBE0-D3(BJ) and r²SCAN-D4, by up to 0.10 eV. The relaxed SbCl2⁻ is taken as the singlet in every method.", "ωB97M-V": 1.04, "PBE0-D3(BJ)": 1.06, "r²SCAN-D4": 0.95, "B2GP-PLYP-D3(BJ)": 1.18, "CCSD(T)": 1.08}], "agreement": {"margin": 0.05, "all methods": {"on_each_member's_sign": {"agree": 11, "disagree": 0}, "on_each_pair's_order": {"agree": 49, "disagree": 3, "too_close_to_tell": 3}}, "PBE0-D3(BJ) against ωB97M-V": {"on_each_member's_sign": {"agree": 11, "disagree": 0}, "on_each_pair's_order": {"agree": 53, "disagree": 0, "too_close_to_tell": 2}, "mean_difference": 0.00636, "mean_absolute_difference_as_percent_of_the_mean_size": 2.6, "mean_absolute_difference_in_changes_between_members_as_percent_of_their_mean_size": 5.2}, "r²SCAN-D4 against ωB97M-V": {"on_each_member's_sign": {"agree": 11, "disagree": 0}, "on_each_pair's_order": {"agree": 50, "disagree": 1, "too_close_to_tell": 4}, "mean_difference": -0.0827, "mean_absolute_difference_as_percent_of_the_mean_size": 7.9, "mean_absolute_difference_in_changes_between_members_as_percent_of_their_mean_size": 12.2}, "B2GP-PLYP-D3(BJ) against ωB97M-V": {"on_each_member's_sign": {"agree": 11, "disagree": 0}, "on_each_pair's_order": {"agree": 52, "disagree": 0, "too_close_to_tell": 3}, "mean_difference": 0.109, "mean_absolute_difference_as_percent_of_the_mean_size": 7.3, "mean_absolute_difference_in_changes_between_members_as_percent_of_their_mean_size": 7.9}, "CCSD(T) against ωB97M-V": {"on_each_member's_sign": {"agree": 11, "disagree": 0}, "on_each_pair's_order": {"agree": 50, "disagree": 1, "too_close_to_tell": 4}, "mean_difference": 0.0245, "mean_absolute_difference_as_percent_of_the_mean_size": 5.1, "mean_absolute_difference_in_changes_between_members_as_percent_of_their_mean_size": 11.8}}}]}